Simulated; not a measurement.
{"series": "A free film of cubic (fluorite, Fm-3m) CeO2 with (100) faces, 6 layers of cations thick, bare", "what_changes": "the strain", "about": "These values are gathered from the members' own records, and the series may have further members that aren't given here. A pair of members is compared in the methods that have both. The methods disagree on it if two put it in opposite orders, each by more than any stated margin, and it's otherwise too close to tell if one is within that margin. Signs are counted likewise. A percentage is null where the mean size is within the margin. Agreement between methods doesn't show that they're right.", "quantities": [{"quantity": "the mean surface energy of its two faces, in J/m²", "methods_and_checks": ["Single points, in VASP unless another code is named, on r²SCAN+rVV10 structures that the learned potential PET-MAD searched, at 0 K with static nuclei. One-shot HSE06 is HSE06's energy and levels on r²SCAN+rVV10's orbitals, without self-consistency. r²SCAN+rVV10's bare surface energies, as means over Wulff shapes, against 17 measured on oxides, nearly all by calorimetry on powders: 28% off on average (our mark is 25%), and 7 are too large in size; the changes between them are 79% off (mark 50%), and 37 of 49 go the right way. This missed our marks. The measurements disagree too: monoclinic ZrO2 has 3.45 J/m² by its heat of solution (Radha et al., 2009), and 1.93 by that of adsorbing water (Drazin and Castro, 2015). r²SCAN+rVV10's shifts of the outer atoms, against 18 from diffraction on TiO2, Al2O3, MgO and ZnO: 64% off on average (our mark is 40%), and 12 are too large in size; 16 of 18 have the right sign. This missed our marks. A search with twice the effort, from another seed, found a lower form, by over 0.02 J/m², in 0 of 40 bare films that keep their phase. The largest gain was 0.00 J/m², or 0% of their mean surface energy. The records give the forms so found, but a film with no such start may have missed as much."], "members": [{"member": "at -2% biaxial strain", "r²SCAN+rVV10": 1.923, "r²SCAN": 1.668, "PBEsol": 1.641, "LDA": 1.929, "one-shot HSE06": 1.513, "HSE06": 1.535}, {"member": "at its crystal's own lattice", "r²SCAN+rVV10": 1.919, "r²SCAN": 1.673, "PBEsol": 1.639, "LDA": 1.913, "one-shot HSE06": 1.51, "HSE06": 1.532}, {"member": "at +2% biaxial strain", "r²SCAN+rVV10": 1.883, "r²SCAN": 1.646, "PBEsol": 1.605, "LDA": 1.868, "one-shot HSE06": 1.456, "HSE06": 1.478}, {"member": "with its lattice free", "r²SCAN+rVV10": 1.77, "r²SCAN": 1.526, "PBEsol": 1.476, "LDA": 1.742, "one-shot HSE06": 1.315, "HSE06": 1.344}], "agreement": {"margin": 0.02, "all methods": {"on_each_member's_sign": {"agree": 4, "disagree": 0}, "on_each_pair's_order": {"agree": 5, "disagree": 0, "too_close_to_tell": 1}}, "r²SCAN against r²SCAN+rVV10": {"on_each_member's_sign": {"agree": 4, "disagree": 0}, "on_each_pair's_order": {"agree": 5, "disagree": 0, "too_close_to_tell": 1}, "mean_difference": -0.246, "mean_absolute_difference_as_percent_of_the_mean_size": 13.1, "mean_absolute_difference_in_changes_between_members_as_percent_of_their_mean_size": 11.3}, "PBEsol against r²SCAN+rVV10": {"on_each_member's_sign": {"agree": 4, "disagree": 0}, "on_each_pair's_order": {"agree": 5, "disagree": 0, "too_close_to_tell": 1}, "mean_difference": -0.284, "mean_absolute_difference_as_percent_of_the_mean_size": 15.1, "mean_absolute_difference_in_changes_between_members_as_percent_of_their_mean_size": 10.1}, "LDA against r²SCAN+rVV10": {"on_each_member's_sign": {"agree": 4, "disagree": 0}, "on_each_pair's_order": {"agree": 5, "disagree": 0, "too_close_to_tell": 1}, "mean_difference": -0.0107, "mean_absolute_difference_as_percent_of_the_mean_size": 0.7, "mean_absolute_difference_in_changes_between_members_as_percent_of_their_mean_size": 22.4}, "one-shot HSE06 against r²SCAN+rVV10": {"on_each_member's_sign": {"agree": 4, "disagree": 0}, "on_each_pair's_order": {"agree": 5, "disagree": 0, "too_close_to_tell": 1}, "mean_difference": -0.425, "mean_absolute_difference_as_percent_of_the_mean_size": 22.7, "mean_absolute_difference_in_changes_between_members_as_percent_of_their_mean_size": 31.3}, "HSE06 against r²SCAN+rVV10": {"on_each_member's_sign": {"agree": 4, "disagree": 0}, "on_each_pair's_order": {"agree": 5, "disagree": 0, "too_close_to_tell": 1}, "mean_difference": -0.402, "mean_absolute_difference_as_percent_of_the_mean_size": 21.4, "mean_absolute_difference_in_changes_between_members_as_percent_of_their_mean_size": 27.1}}}, {"quantity": "the film's energy over the compound's usual crystal, in meV per cation", "methods_and_checks": ["Single points, in VASP unless another code is named, on r²SCAN+rVV10 structures that the learned potential PET-MAD searched, at 0 K with static nuclei. One-shot HSE06 is HSE06's energy and levels on r²SCAN+rVV10's orbitals, without self-consistency. r²SCAN+rVV10's bare surface energies, as means over Wulff shapes, against 17 measured on oxides, nearly all by calorimetry on powders: 28% off on average (our mark is 25%), and 7 are too large in size; the changes between them are 79% off (mark 50%), and 37 of 49 go the right way. This missed our marks. The measurements disagree too: monoclinic ZrO2 has 3.45 J/m² by its heat of solution (Radha et al., 2009), and 1.93 by that of adsorbing water (Drazin and Castro, 2015). r²SCAN+rVV10's shifts of the outer atoms, against 18 from diffraction on TiO2, Al2O3, MgO and ZnO: 64% off on average (our mark is 40%), and 12 are too large in size; 16 of 18 have the right sign. This missed our marks. A search with twice the effort, from another seed, found a lower form, by over 0.02 J/m², in 0 of 40 bare films that keep their phase. The largest gain was 0.00 J/m², or 0% of their mean surface energy. The records give the forms so found, but a film with no such start may have missed as much."], "members": [{"member": "at -2% biaxial strain", "r²SCAN+rVV10": 607.6, "r²SCAN": 542.6, "PBEsol": 504.0, "LDA": 561.6, "one-shot HSE06": 463.6, "HSE06": 472.3}, {"member": "at its crystal's own lattice", "r²SCAN+rVV10": 588.0, "r²SCAN": 512.7, "PBEsol": 502.0, "LDA": 586.0, "one-shot HSE06": 462.6, "HSE06": 469.5}, {"member": "at +2% biaxial strain", "r²SCAN+rVV10": 640.1, "r²SCAN": 554.5, "PBEsol": 567.7, "LDA": 678.5, "one-shot HSE06": 531.5, "HSE06": 536.9}, {"member": "with its lattice free", "r²SCAN+rVV10": 542.3, "r²SCAN": 467.4, "PBEsol": 452.3, "LDA": 533.6, "one-shot HSE06": 402.9, "HSE06": 411.7}], "agreement": {"margin": 3.0, "all methods": {"on_each_member's_sign": {"agree": 4, "disagree": 0}, "on_each_pair's_order": {"agree": 5, "disagree": 1}}, "r²SCAN against r²SCAN+rVV10": {"on_each_member's_sign": {"agree": 4, "disagree": 0}, "on_each_pair's_order": {"agree": 6, "disagree": 0}, "mean_difference": -75.2, "mean_absolute_difference_as_percent_of_the_mean_size": 12.6, "mean_absolute_difference_in_changes_between_members_as_percent_of_their_mean_size": 19.9}, "PBEsol against r²SCAN+rVV10": {"on_each_member's_sign": {"agree": 4, "disagree": 0}, "on_each_pair's_order": {"agree": 5, "disagree": 0, "too_close_to_tell": 1}, "mean_difference": -88.0, "mean_absolute_difference_as_percent_of_the_mean_size": 14.8, "mean_absolute_difference_in_changes_between_members_as_percent_of_their_mean_size": 31.2}, "LDA against r²SCAN+rVV10": {"on_each_member's_sign": {"agree": 4, "disagree": 0}, "on_each_pair's_order": {"agree": 5, "disagree": 1}, "mean_difference": -4.57, "mean_absolute_difference_as_percent_of_the_mean_size": 4.0, "mean_absolute_difference_in_changes_between_members_as_percent_of_their_mean_size": 83.0}, "one-shot HSE06 against r²SCAN+rVV10": {"on_each_member's_sign": {"agree": 4, "disagree": 0}, "on_each_pair's_order": {"agree": 5, "disagree": 0, "too_close_to_tell": 1}, "mean_difference": -129.0, "mean_absolute_difference_as_percent_of_the_mean_size": 21.8, "mean_absolute_difference_in_changes_between_members_as_percent_of_their_mean_size": 38.4}, "HSE06 against r²SCAN+rVV10": {"on_each_member's_sign": {"agree": 4, "disagree": 0}, "on_each_pair's_order": {"agree": 5, "disagree": 0, "too_close_to_tell": 1}, "mean_difference": -122.0, "mean_absolute_difference_as_percent_of_the_mean_size": 20.5, "mean_absolute_difference_in_changes_between_members_as_percent_of_their_mean_size": 34.6}}}, {"quantity": "the film's gap, in eV", "methods_and_checks": ["Single points, in VASP unless another code is named, on r²SCAN+rVV10 structures that the learned potential PET-MAD searched, at 0 K with static nuclei. One-shot HSE06 is HSE06's energy and levels on r²SCAN+rVV10's orbitals, without self-consistency. The crystals' ionisation energies in HSE06, one-shot or self-consistent, against 9 from photoemission on oxides and GaN: 7% off on average (our mark is 10%), and 3 are too large in size; the changes between them are 71% off (mark 50%), and 24 of 27 go the right way. This missed our marks. A search with twice the effort, from another seed, found a lower form, by over 0.02 J/m², in 0 of 40 bare films that keep their phase. The largest gain was 0.00 J/m², or 0% of their mean surface energy. The records give the forms so found, but a film with no such start may have missed as much. One-shot gaps are wider than self-consistent ones by 10% in TiO2, 32% in CeO2, and within 5% of them in our other compounds that had both."], "members": [{"member": "at -2% biaxial strain", "r²SCAN+rVV10": 2.0, "one-shot HSE06": 4.28, "HSE06": 3.3}, {"member": "at its crystal's own lattice", "r²SCAN+rVV10": 1.87, "one-shot HSE06": 4.16, "HSE06": 3.15}, {"member": "at +2% biaxial strain", "r²SCAN+rVV10": 1.78, "one-shot HSE06": 4.06, "HSE06": 3.04}, {"member": "with its lattice free", "r²SCAN+rVV10": 1.89, "one-shot HSE06": 4.24, "HSE06": 3.22}], "agreement": {"margin": 0.05, "all methods": {"on_each_member's_sign": {"agree": 4, "disagree": 0}, "on_each_pair's_order": {"agree": 4, "disagree": 0, "too_close_to_tell": 2}}, "one-shot HSE06 against r²SCAN+rVV10": {"on_each_member's_sign": {"agree": 4, "disagree": 0}, "on_each_pair's_order": {"agree": 4, "disagree": 0, "too_close_to_tell": 2}, "mean_difference": 2.3, "mean_absolute_difference_as_percent_of_the_mean_size": 122.0, "mean_absolute_difference_in_changes_between_members_as_percent_of_their_mean_size": 32.4}, "HSE06 against r²SCAN+rVV10": {"on_each_member's_sign": {"agree": 4, "disagree": 0}, "on_each_pair's_order": {"agree": 5, "disagree": 0, "too_close_to_tell": 1}, "mean_difference": 1.29, "mean_absolute_difference_as_percent_of_the_mean_size": 68.6, "mean_absolute_difference_in_changes_between_members_as_percent_of_their_mean_size": 33.8}}}, {"quantity": "the crystal's ionisation energy through the film's faces, as their mean, in eV", "methods_and_checks": ["Single points, in VASP unless another code is named, on r²SCAN+rVV10 structures that the learned potential PET-MAD searched, at 0 K with static nuclei. One-shot HSE06 is HSE06's energy and levels on r²SCAN+rVV10's orbitals, without self-consistency. The crystals' ionisation energies in HSE06, one-shot or self-consistent, against 9 from photoemission on oxides and GaN: 7% off on average (our mark is 10%), and 3 are too large in size; the changes between them are 71% off (mark 50%), and 24 of 27 go the right way. This missed our marks. A search with twice the effort, from another seed, found a lower form, by over 0.02 J/m², in 0 of 40 bare films that keep their phase. The largest gain was 0.00 J/m², or 0% of their mean surface energy. The records give the forms so found, but a film with no such start may have missed as much. One-shot gaps are wider than self-consistent ones by 10% in TiO2, 32% in CeO2, and within 5% of them in our other compounds that had both."], "members": [{"member": "at -2% biaxial strain", "r²SCAN+rVV10": 7.66, "one-shot HSE06": 8.21, "HSE06": 8.38}, {"member": "at its crystal's own lattice", "r²SCAN+rVV10": 7.57, "one-shot HSE06": 8.13, "HSE06": 8.3}, {"member": "at +2% biaxial strain", "r²SCAN+rVV10": 7.41, "one-shot HSE06": 7.93, "HSE06": 8.12}, {"member": "with its lattice free", "r²SCAN+rVV10": 7.75, "one-shot HSE06": 8.3, "HSE06": 8.47}], "agreement": {"margin": 0.05, "all methods": {"on_each_member's_sign": {"agree": 4, "disagree": 0}, "on_each_pair's_order": {"agree": 6, "disagree": 0}}, "one-shot HSE06 against r²SCAN+rVV10": {"on_each_member's_sign": {"agree": 4, "disagree": 0}, "on_each_pair's_order": {"agree": 6, "disagree": 0}, "mean_difference": 0.545, "mean_absolute_difference_as_percent_of_the_mean_size": 7.2, "mean_absolute_difference_in_changes_between_members_as_percent_of_their_mean_size": 10.8}, "HSE06 against r²SCAN+rVV10": {"on_each_member's_sign": {"agree": 4, "disagree": 0}, "on_each_pair's_order": {"agree": 6, "disagree": 0}, "mean_difference": 0.72, "mean_absolute_difference_as_percent_of_the_mean_size": 9.5, "mean_absolute_difference_in_changes_between_members_as_percent_of_their_mean_size": 5.4}}}, {"quantity": "the mean surface stress, in N/m", "methods_and_checks": ["Single points, in VASP unless another code is named, on r²SCAN+rVV10 structures that the learned potential PET-MAD searched, at 0 K with static nuclei. One-shot HSE06 is HSE06's energy and levels on r²SCAN+rVV10's orbitals, without self-consistency. It hasn't been checked against measurements. A search with twice the effort, from another seed, found a lower form, by over 0.02 J/m², in 0 of 40 bare films that keep their phase. The largest gain was 0.00 J/m², or 0% of their mean surface energy. The records give the forms so found, but a film with no such start may have missed as much."], "members": [{"member": "at -2% biaxial strain", "r²SCAN+rVV10": 2.28}, {"member": "at its crystal's own lattice", "r²SCAN+rVV10": 1.44}, {"member": "at +2% biaxial strain", "r²SCAN+rVV10": 0.46}]}]}